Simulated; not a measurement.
{"formula": "AgZn2InS4", "space_group": "I-42m", "property": "point defect", "of": {"defect": "Sn on In's site"}, "method": {"name": "HSE06 supercell at one k-point, with the atoms held where r²SCAN left them after a search in PBEsol, and corrected for its size", "program": "VASP 6.6.1, with our DFT code for the band gap and the permittivities, and pydefect 0.10.1 for the correction"}, "notes": ["Charges from +1 to −1 were calculated, in a supercell of 48 atoms whose images lie 10.5 Å apart. There, at one mean-value k-point, away from Γ, VASP relaxed eight defect structures with PBEsol, and then, with r²SCAN, the best at each charge that the defect held. A relaxation stops, often at its first step in the second functional, once it is predicted to gain under 4 meV more in the first or 8 meV in the second, and that gain is counted. One that runs out of steps may have up to 50 meV left. The size correction (after Kumagai and Oba) uses a static permittivity of 9.1 to 9.3 by axis.", "Only the nearest neighbours are listed, so longer bonds may be left out.", "The remaining notes are on the crystal's structure and ground state.", "r²SCAN puts Cu's and Ag's filled d levels too high, so such a compound's gap is typically 0.6 to 1.1 eV too narrow, and can close."], "caution": "Some of these results are doubtful; see the notes after them.", "structure": {"cell": {"a": 5.588, "c": 11.236}, "sites": [["Ag", "2a", 0, 0, 0], ["Zn", "4d", 0, 0.5, 0.25], ["In", "2b", 0, 0, 0.5], ["S", "8i", 0.2455, 0.2455, 0.3637]], "relaxed_in": "r²SCAN", "starting_structure": "a calculated one, made by putting other elements into a structure from the Materials Project or the Crystallography Open Database and relaxing it with the learned potential PET-OMat"}, "values": {"host_band_gap_eV": 2.18, "stable_charges": null, "transition_levels": [{"charges": "+1/0", "above_valence_band_eV": null, "below_conduction_band_eV": null}, {"charges": "0/-1", "above_valence_band_eV": null, "below_conduction_band_eV": null}]}, "ground_state": {"method": "r²SCAN", "program": "our DFT code", "energy_above_hull_meV_per_atom": 18, "magnetic_order": "none"}, "notes_on_the_results": {"notes": ["VASP then ran HSE06 on four of the defect's structures and on the perfect cell, with the atoms held. Those are the states that were stable in r²SCAN or might become so, and the hybrid hasn't tested any other charge. The valence-band top is the perfect cell's highest level, moved by r²SCAN's step from its k-point to the true top, and the gap of 2.2 eV is HSE06's by our DFT code.", "As the Fermi level rises through the gap, the defect's charge seems to go from +1 to 0, then −1. (+1/0) isn't settled: at a charge of 0, the study in r²SCAN, with self-interaction taken out, traps its electron, and the hybrid binds it less than that study does, and by under 0.6 eV if at all, on a structure from that study. Whatever that state's energy, the charges +1 and −1 cross 2.07 eV above the valence-band top and 0.11 eV below the conduction-band bottom, so the donor level is at least that deep. (0/−1) isn't settled: at a charge of 0, the study in r²SCAN, with self-interaction taken out, traps its electron, and the hybrid binds it less than that study does, and by under 0.6 eV if at all, on a structure from that study. The charge of −1 may not be stable at all, since the state at a charge of 0 may lie lower.", "Counting from the valence-band top, the study from r²SCAN's energies, in the same gap, has (+1/0) at 1.61 eV. That study's energy at a charge of 0 isn't plain r²SCAN's, whose self-interaction tends to spread a carrier. The trapped electron's energy is taken from its orbital, as calculated in the same structure without that carrier. Not all of that study's levels are settled.", "At a charge of +1, it has 4 S at 2.44 Å, where In had 4 S at 2.47 Å. At a charge of −1, it has 4 S at 2.70 to 2.77 Å, where In had 4 S at 2.47 Å, and lies 0.4 Å off the site.", "With self-interaction taken out, the study in r²SCAN traps an electron 0.57 eV from the conduction-band bottom, at a charge of 0. Methods can differ by half an eV or more on such a carrier, even on one structure.", "These further numbers aren't settled. A state at a charge of 0 isn't counted, since a carrier is bound less than in r²SCAN with its self-interaction taken out. If it is counted, then by HSE06's own states, at +1, 0 and −1, (+1/0) lies 0.18 eV below the conduction-band bottom, and (0/−1) lies 0.03 eV below the conduction-band bottom.", "No starting structure put a second electron into the first one's distortion, so a state with two may lie lower than any here, which would deepen its level or add one."], "on_the_method": {"known_error": "Twenty donors' levels were 0.13 eV from measured ones on average, but the eight deeper than 0.1 eV were 0.3 off and the worst 1.2."}}, "run_times": {"this_property": ["Our DFT code, r²SCAN single point (8 atoms, 75 k-points): 9 s on 4 vCPUs (AMD EPYC).", "Our DFT code, HSE06 single point (8 atoms, 75 k-points): 25 s on 16 vCPUs (AMD EPYC).", "Our DFT code, r²SCAN single point with band energies (8 atoms, 147 k-points, bands at 4 k-points): 10 s on 4 vCPUs (AMD EPYC).", "Our DFT code, r²SCAN DFPT Γ-point phonons, permittivity and Born charges with their ground state (8 atoms, 5×5×5 k-mesh, 7×7×7 k-mesh for the density and further k-points of its own for the field's response): 28 s on 16 vCPUs (AMD EPYC).", "pydefect, finite-size charge corrections, 14 runs: 2 to 4 s each on 4 vCPUs, summing to 38 s.", "Its runs, timed or not, include those on the perfect crystal, and the semilocal search for the defect's structures."]}}